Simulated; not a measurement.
{"formula": "SrCaAuSb", "space_group": "F-43m", "property": "orbital make-up of the electronic states", "method": {"name": "r²SCAN+rVV10, with Löwdin's projections of the states", "program": "our DFT code", "known_error": "In our tests on 61 crystals, our DFT code and VASP agreed within 0.05 eV on a centre and 1 point on a share nine times in ten, but another choice of orbitals often changes a share by 10 to 60% of itself, and typically moves a centre by 0.1 eV, or by 0.3 for an early metal's d and 0.7 for a metal's p."}, "notes": ["Our DFT code projects the states on free atoms' orbitals, made orthogonal by Löwdin's method, and our own script averages over energy, so counts and shares are approximate.", "A shell's centre is the mean energy of the middle 80% of its filled states, over all its element's atoms, and its marks are the means around their 10% and 90% points. Its count includes its share of the bonds, so a formally empty shell has one too.", "Energies are from the valence-band top, and states are counted down to −12 eV, or −17 for Sb 5s and Sb 5p. A shell may have gaps between its marks, so its centre is a mean and needn't be a level. Weight in a distant band can pull a mark far out, and the centre too.", "The shares of the highest filled and the lowest empty state are means over any states that are degenerate with them. Those within 0.3 eV can differ, since a flatter band nearby can outweigh that state.", "The rest of the states lies in shells that aren't named, such as most elements' outer s, or in no orbital, as between the atoms. Most metals' empty p shells aren't projected on, so their neighbours' counts and shares take in part of that weight.", "The empty d shells of Sr and Ca are projected on for the shares, and not for the counts.", "The d shells of Sr and Ca are wide enough to take in part of the neighbours' states, so their weight in the filled states can be too high.", "These states are calculated without spin–orbit coupling, which would split Au 5d and Sb 5p.", "The remaining notes are on the crystal's structure and ground state.", "Without spin–orbit coupling, a narrow gap in r²SCAN+rVV10 of a compound of Sb, Te, Hg or Tl can be too wide as well as too narrow.", "With spin–orbit coupling a gap in r²SCAN+rVV10 is usually too narrow, so it needn't be nearer the real one than the gap without."], "values": {"filled_shells": {"Au 5d": {"electrons_per_atom": 9.9, "centre_eV": -4.18, "lower_mark_eV": -4.4, "upper_mark_eV": -3.8}, "Sb 5s": {"electrons_per_atom": 1.8, "centre_eV": -9.1, "lower_mark_eV": -9.3, "upper_mark_eV": -7.3}, "Sb 5p": {"electrons_per_atom": 4.7, "centre_eV": -2.08, "lower_mark_eV": -4.3, "upper_mark_eV": -1.0}}, "shares_within_0.3_eV_of_the_valence_band_top_percent": {"Sb 5p": 48, "Ca 3d": 10, "Sr 4d": 9, "Au 5d": 3, "Sb 5s": 1, "the rest": 29}, "shares_within_0.3_eV_of_the_conduction_band_bottom_percent": {"Sr 4d": 39, "Ca 3d": 29, "Sb 5p": 4, "Sb 5s": 4, "Au 5d": 1, "the rest": 23}, "shares_of_the_highest_filled_state_percent": {"Sb 5p": 49, "Ca 3d": 9, "Sr 4d": 7, "Au 5d": 3, "the rest": 30}, "shares_of_the_lowest_empty_state_percent": {"Sr 4d": 41, "Ca 3d": 28, "Sb 5s": 13, "Au 5d": 1, "the rest": 18}}, "structure": {"cell": {"a": 7.646}, "sites": [["Sr", "4a", 0, 0, 0], ["Ca", "4b", 0.5, 0.5, 0.5], ["Au", "4c", 0.25, 0.25, 0.25], ["Sb", "4d", 0.75, 0.75, 0.75]], "relaxed_in": "r²SCAN+rVV10", "starting_structure": "a calculated one from the Alexandria database"}, "ground_state": {"method": "r²SCAN+rVV10", "program": "our DFT code", "energy_above_hull_meV_per_atom": 47, "magnetic_order": "none"}, "run_times": {"this_property": ["Our DFT code, r²SCAN+rVV10 single point with density of states, 2 runs (4 atoms, 7×7×7 k-mesh, 13×13×13 k-mesh for the density of states): 16 to 21 s each on 4 vCPUs (AMD EPYC).", "Of these, the runs added for the analysis of the shells (methods run: r²SCAN+rVV10) used 84 vCPU-seconds.", "Of these, the runs added for the analysis of the band edges (methods run: r²SCAN+rVV10) used 64 vCPU-seconds.", "A calculation may also rest on runs that weren't added for it."]}}